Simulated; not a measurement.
{"formula": "Ag2BeGeS4", "space_group": "I-4", "property": "band gap's change with temperature", "method": {"name": "the non-adiabatic theory of Allen, Heine and Cardona, with r²SCAN's electrons and harmonic phonons from displaced atoms in a supercell, and a learned potential's thermal expansion", "program": "VASP 6.6.1, with our DFT code for the Born charges, the electronic permittivity and the expansion's effect on the gap; UPET 0.3.1 for the learned potentials; phonopy 4.13.0 to test the phonons; and our own scripts for the force constants, the longest polar waves, Fröhlich's estimate and the expansion", "known_error": "In our tests on tetrahedral group IV, III–V and II–VI semiconductors, 12 slopes near 300 K were typically 12% off measurement, mostly too gentle, and 15 zero-point shifts 40% off (most against the values in Miglio et al., arXiv:2011.12765), mostly too large in size, but other crystals may err far more: in LiH the method missed nearly all of the gap's measured fall from 0 to 300 K."}, "notes": ["Each shift, and each change of the cell, is from the static crystal, whose atoms are at rest. A band edge's shift is positive upward in energy. The edges' wave vectors are the ground state's, and a real or warm crystal may order its valleys otherwise. Excitons, spin–orbit coupling and the phonons' anharmonicity are left out.", "The thermal expansion is by the quasi-harmonic approximation to first order, in the learned potential PET-OMAD, on a structure that the potential relaxed and DFT didn't. Its strains are put on the cell that is given, and DFT gives their effect on the gap.", "Such potentials' expansions are typically 10 to 20% off measurement, and sometimes far more, and they often err on which axis expands more.", "The phonons were calculated in one supercell, of 64 atoms and with one wave vector for its electrons, and interpolated to a mesh of 18×18×18, with a correction for longer polar waves.", "The interpolation has the atoms' dipoles but not their quadrupoles, which overstates the piezoelectric coupling to sound, and can steepen the gap's fall by a few hundredths of a meV/K.", "The real gap of some compounds of Ag widens with warming. If this is such a crystal, even the slope's sign may be wrong. After our tests, and with our DFT code, this method gave PbTe +0.03 meV/K in all and −0.08 at a fixed lattice, against a measured +0.3 to +0.5 (quoted in arXiv:1809.02643).", "Fröhlich's binding, αħω, is what the field of the polar phonons alone would give a carrier at its band edge, and is only for comparison. Its mass is the square of the mean of √m over directions and over the edge's bands, a polar phonon's energy from the edge.", "The gap at 300 K is the ground state's gap plus the shift, so it has that gap's error.", "The remaining notes are on the crystal's structure and ground state.", "r²SCAN puts Cu's and Ag's filled d levels too high, so such a compound's gap is typically 0.6 to 1.1 eV too narrow, and can close."], "caution": "Some of these results are doubtful; see the notes after them.", "values": {"slope_at_300_K_meV_per_K": -0.45, "zero_point_shift_meV": -142, "shift_at_300_K_meV": -212, "change_from_0_to_300_K_meV": -70, "band_gap_at_300_K_in_r²SCAN_eV": 1.75, "by_vibrations_at_a_fixed_lattice": {"slope_at_300_K_meV_per_K": -0.37, "zero_point_shift_meV": -118, "shift_at_300_K_meV": -176}, "by_thermal_expansion": {"slope_at_300_K_meV_per_K": -0.08, "zero_point_shift_meV": -24, "shift_at_300_K_meV": -36}, "valence_edge_at_a_fixed_lattice": {"at": "Γ", "slope_at_300_K_meV_per_K": 0.08, "zero_point_shift_meV": 53, "shift_at_300_K_meV": 58}, "conduction_edge_at_a_fixed_lattice": {"at": "Γ", "slope_at_300_K_meV_per_K": -0.28, "zero_point_shift_meV": -65, "shift_at_300_K_meV": -118}, "frohlich_coupling": {"hole": 0.89, "electron": 0.44}, "frohlich_binding_meV": {"hole": 35, "electron": 17}, "frohlich_mass_m_e": {"hole": 1.0, "electron": 0.24}, "mean_electronic_permittivity": 6.4, "mean_static_permittivity": 9.1, "mean_polar_phonon_meV": 39, "mean_phonon_meV": 29, "rms_displacement_along_one_axis_pm": {"Be": {"0 K": 7.1, "300 K": 10.9}, "S": {"0 K": 5.2, "300 K": 10.7}, "Ge": {"0 K": 4.1, "300 K": 9.2}, "Ag": {"0 K": 5.4, "300 K": 16.0}}, "volume_change_in_a_learned_potential_percent": {"0 K": 0.71, "300 K": 1.06}, "axes_change_at_300_K_in_a_learned_potential_percent": {"a": 0.39, "c": 0.28}}, "structure": {"cell": {"a": 5.67, "c": 9.837}, "sites": [["Ag", "2a", 0, 0, 0], ["Ag", "2c", 0, 0.5, 0.25], ["Be", "2b", 0, 0, 0.5], ["Ge", "2d", 0, 0.5, 0.75], ["S", "8g", 0.194, 0.2426, 0.6193]], "relaxed_in": "r²SCAN", "starting_structure": "a calculated one, made by putting other elements into a structure from the Materials Project or the Crystallography Open Database and relaxing it with the learned potential PET-OMat"}, "ground_state": {"method": "r²SCAN", "program": "our DFT code", "energy_above_hull_meV_per_atom": 0, "band_gap_eV": 1.96, "magnetic_order": "none"}, "notes_on_the_results": {"notes": ["A second learned potential, PET-MAD, gives its own expansion, likewise of a structure that it relaxed, which moves the gap by −21 meV at 0 K and −34 meV at 300 K, with a slope of −0.076 meV/K.", "Halving that mesh moves the shifts at 0 and 300 K by 7 and 5 meV, and the slope by 0.05 meV/K.", "Another valley lies close to the valence edge, and may shift differently.", "In VASP's runs for the vibrations, the gap between the wave vectors of the ground state's edges is 1.94 eV before any shift."]}, "run_times": {"this_property": ["Our DFT code, r²SCAN single point, 8 runs (8 atoms): from 7 s (5×5×5 k-mesh) to 15 s (245 k-points) on 4 vCPUs (AMD EPYC), summing to 1.7 min.", "Our DFT code, r²SCAN DFPT permittivity and Born charges with their ground state (8 atoms, 5×5×5 k-mesh, further k-points of its own for the field's response): 14 s on 16 vCPUs (AMD EPYC).", "The learned potential PET-OMAD, relaxation, and quasi-harmonic phonons in supercells (8-atom unit cell): 2.8 min on 4 vCPUs (AMD EPYC).", "Our DFT code, r²SCAN single point with band energies, 9 runs (8 atoms, 4×4×4 k-mesh): from 11 s to 13 s (both of those: bands at 44 k-points) on 4 vCPUs (AMD EPYC), summing to 1.8 min.", "The learned potential PET-MAD, relaxation, and quasi-harmonic phonons in supercells (8-atom unit cell): 3.6 min on 4 vCPUs (AMD EPYC)."]}}